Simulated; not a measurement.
{"formula": "AgAuIn2O4", "space_group": "P-6m2", "property": "point defect", "of": {"defect": "interstitial H"}, "method": {"name": "r²SCAN supercell at one k-point, searched from several starting structures in PBEsol, corrected for its size, and set against HSE06's band edges", "program": "VASP 6.6.1, with our DFT code for the band edges and the permittivity, and pydefect 0.10.1 for the correction", "known_error": "Hydrogen's levels were 0.07 eV from measured ones on average in eight semiconductors; formation energies were 0.5 eV off for Schottky and Frenkel pairs, nearly all in halides, and a like calculation of neutral oxygen vacancies was 0.8 eV off; those tests had no host whose gap r²SCAN closes."}, "notes": ["Charges from +1 to −1 were calculated, in a supercell of 72 atoms whose images lie 9.9 Å apart. There, at one mean-value k-point, away from Γ, VASP relaxed 13 defect structures with PBEsol, and then, with r²SCAN, the best at each charge that the defect held. A relaxation stops, often at its first step in the second functional, once it is predicted to gain under 4 meV more in the first or 8 meV in the second, and that gain is counted. One that runs out of steps may have up to 50 meV left. The size correction (after Kumagai and Oba) uses a static permittivity of 7.4 to 8.8 by axis, from our DFT code's perturbation theory with r²SCAN. That functional gives this crystal next to no gap, so the permittivity is a rough one, from a coarse k-mesh that avoids the points of high symmetry, and with the response to a field in HSE06.", "Steam and hydrogen's other gaseous compounds are counted only as solids at 0 K, so in a crystal that hydrogen reduces easily the true formation energy is higher.", "The remaining notes are on the crystal's structure and ground state.", "r²SCAN puts Cu's and Ag's filled d levels too high, so such a compound's gap is typically 0.8 to 1.5 eV too narrow, and can close."], "caution": "Some of these results are doubtful; see the notes after them.", "structure": {"cell": {"a": 3.301, "c": 12.506}, "sites": [["Ag", "1a", 0, 0, 0], ["Au", "1d", "1/3", "2/3", 0.5], ["In", "2i", "2/3", "1/3", 0.2519], ["O", "2g", 0, 0, 0.1667], ["O", "2h", "1/3", "2/3", 0.336]], "relaxed_in": "r²SCAN", "starting_structure": "a calculated one from the Open Quantum Materials Database"}, "values": {"host_band_gap_eV": 0.73, "stable_charges": [1, 0], "transition_levels": [{"charges": "+1/0", "above_valence_band_eV": 0.66, "below_conduction_band_eV": 0.07, "kind": "shallow donor"}], "formation_energy_with_fermi_level_at_valence_band_top_eV": {"+1": 1.25, "0": 1.91}, "formation_energy_with_fermi_level_in_mid_gap_eV": 1.62, "growth_for_these_energies": {"chemical_potentials_from_elements_at_0_K_eV": {"H": -1.5}, "in_equilibrium_with": ["the phases into which the crystal would decompose, in its place", "solid AgAu₃ from the Materials Project", "solid In₂O₃ from the Materials Project", "solid AgAuO₂ from the Materials Project", "solid AgInO₂ from the Materials Project", "solid InO(OH) from the Materials Project"]}}, "ground_state": {"method": "r²SCAN", "program": "our DFT code", "energy_above_hull_meV_per_atom": 19, "magnetic_order": "none"}, "notes_on_the_results": {"notes": ["Aligned by the mean electrostatic potential, HSE06's valence-band top lies 0.47 eV below r²SCAN's, and its conduction-band bottom 0.23 eV above r²SCAN's, whose gap is 0.03 eV with the supercell's settings. Since its bands meet or nearly do, r²SCAN's edges needn't be the same states as HSE06's, so whatever rests on them is rough. Spin–orbit coupling is left out, and may narrow that gap by up to a few tenths of an eV. Unless it is said below, a deep level stays put while those edges move, so its depth changes by that edge's shift.", "The level (+1/0) is shallow: no deeper state of its electron was found by a search that began in PBEsol, and a hydrogen-like model with a calculated band mass of 0.36 free-electron masses binds it by roughly 0.071 eV.", "At a charge of +1, it has 3 Au at 1.85 to 1.99 Å.", "By these energies the crystal can't form from O₂ at 1000 K and 1 bar (−1.10 eV for O), so, of the growths that its competing phases allow, the one that needs the least of that gas is taken, whether or not it is the best. These energies put the crystal 19 meV per atom above its competing phases of other formulas, which is within the functional's error, so it is taken as level with them, which narrows the chemical potentials' range or fixes them. From H₂ gas at 1000 K and 1 bar, whatever else that would form, H⁺ costs 0.46 eV with the Fermi level at the valence-band top.", "These numbers aren't settled, and are only for information. With the Fermi level at the valence-band top, the formation energy came out at 4.20 eV at a charge of −1.", "Only its likeliest places were calculated, so a lower one may have been missed. With so narrow a gap in r²SCAN the bands are far from parabolic, so the band mass is rough, and so is a shallow level's depth. Only the nearest neighbours are listed, so longer bonds may be left out.", "The remaining notes are on the crystal's structure and ground state.", "Spin–orbit coupling takes the ground state's density of states at the Fermi level from 0.02 to 0.11 per eV per atom."]}, "run_times": {"this_property": ["Our DFT code, r²SCAN single point (8 atoms, 98 k-points): 6 s on 4 vCPUs (AMD EPYC).", "Our DFT code, HSE06 single point with band energies (8 atoms, 192 k-points, bands at 4 k-points): 58 s on 16 vCPUs (AMD EPYC).", "Our DFT code, HSE06 single point (8 atoms, 192 k-points): 23 s on 16 vCPUs (AMD EPYC).", "Our DFT code, r²SCAN single point with band energies (8 atoms, 243 k-points, bands at 4 k-points): 11 s on 4 vCPUs (AMD EPYC).", "Our DFT code, r²SCAN DFPT permittivity and Born charges with their ground state (8 atoms, 98 k-points): 4.7 min on 4 vCPUs (AMD EPYC).", "Our DFT code, HSE06 DFPT permittivity and Born charges with their ground state (8 atoms, 98 k-points): 16 min on 16 vCPUs (AMD EPYC).", "Our DFT code, r²SCAN DFPT Γ-point phonons with their ground state (8 atoms, 98 k-points): 22 min on 4 vCPUs (AMD EPYC).", "pydefect, finite-size charge corrections, 13 runs: 2 to 4 s each on 4 vCPUs (AMD EPYC), summing to 38 s.", "Its runs, timed or not, include those on the perfect crystal, and any on an element, but not those behind its hull of competing phases."]}}